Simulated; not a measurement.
{"property": "how strain changes a hop's barrier", "host": "bixbyite Sc2O3", "formula": "Sc2O3", "defect": "an interstitial Zn", "symbol": "Zn_i", "method": "Plane-wave PAW DFT, in a supercell of 160 sites with one k-point away from Γ, Gaussian smearing of 0.01 eV and no symmetry, at 0 K and without vibrations, dispersion or spin–orbit coupling. The starts are the lowest form and the highest saddle of the lowest path for long-range travel that a search with elastic bands had found in r²SCAN, without strain and with an older build. r²SCAN relaxed the atoms to 0.005 eV/Å without strain, and to 0.01 at each strain of the series. The saddle, to twice those forces, came from a minimum-mode search that tested its curvature and order once but not its ends, and was mostly followed by relaxations across that mode and our own Newton steps along it. HSE06 and PBEsol each moved the atoms again, without strain. Each method has its own lattice and elastic constants, and its cutoff's middle is 570 eV in r²SCAN, 510 eV in HSE06 and 510 eV in PBEsol. Each relaxed cell was searched for lower electronic states. A strained one starts from the unstrained structure and magnetic order, so another form may come lower under strain. Dipoles come from the stress less the perfect supercell's, averaged over the defect's own symmetry.", "known_error": "This kind missed its check against measurements. The main methods missed five measured migration volumes, all small, by 93% of their mean size on average. Only one was in a host with a gap, germanium, where r²SCAN has the right sign but over twice the size. No saddle's anisotropy was checked. A migration volume can depend on the supercell's size, mostly in oxides and Ge. In r²SCAN a larger supercell changed 13 of 77 migration volumes by over 10% and 0.5 Å³, with a median of 19% among those. Ten of them were among the 32 in oxides, and two among the five in Ge.", "definitions": "Strain and stress are positive in tension. The conventional cell's a lies along x and its b in the plane of x and y, and tensors are listed as xx, yy, zz, yz, xz and xy. The elastic dipole is minus the formation energy's slope in the strain, with the atoms' chemical potentials fixed. The relaxation volume is that energy's slope in the pressure, where 1 Å³ is 6.24 meV/GPa. It's the crystal's change of volume at a fixed number of sites. An atom's listed neighbours are only its nearest, and may leave out bonds that are over about a tenth longer. The barrier is the saddle's energy over the lowest form's, which needn't lie beside it, and leaves out the defect's formation. The migration dipole is the saddle's less the mean over the lowest form's orientations, and a positive migration volume means that pressure raises the barrier. Under biaxial strain the crystal is a film on the named plane with a free face, and under uniaxial stress a bar along the named direction with free sides, both by linear elasticity. Slopes are for the printed orientation under each equivalent plane or direction. The series takes at each sign the one that lowers the energy most, as if the defect could turn, and does so for the form and the saddle separately, so it gives the easiest copy of this hop, which needn't be enough for long-range travel. The barrier's slopes hold only while a strain splits the lowest form's orientations by less than kT.", "notes": ["This charge needn't be the stable one at a given Fermi level.", "The series changes the barrier by more than the margin at which the search met another form. No such rival was strained, so at the larger strains this needn't be the barrier to travel."], "host_crystal": {"space_group": "Ia-3", "a_b_c_Å": {"r²SCAN": [9.834, 9.834, 9.834], "HSE06": [9.825, 9.825, 9.825], "PBEsol": [9.788, 9.788, 9.788]}, "volume_per_atom_Å3": {"r²SCAN": 11.89, "HSE06": 11.85, "PBEsol": 11.72}, "bulk_modulus_GPa": {"r²SCAN": 182, "HSE06": 182, "PBEsol": 179}, "elastic_constants_in_r²SCAN_GPa": {"C11": 288, "C12": 129, "C44": 93}, "band_gap_eV": {"r²SCAN": 4.44, "HSE06": 5.71, "PBEsol": 3.86}, "gap_under_pressure_meV_per_GPa": {"r²SCAN": 8.3, "HSE06": 8.1, "PBEsol": 6.1}}, "lowest_form": {"charge": 0, "net_spin_μB": 0, "structure_in_r²SCAN": {"point_group_within_0.1_Å": "3", "in_words": "One Zn lies between the sites, with 3 O at 2.03 Å and 4 Sc at 2.47 Å. One Sc has 3 O at 2.01 Å, 3 O at 2.29 Å and 1 Zn at 2.47 Å, and lies 0.59 Å from a site of Sc, which in the perfect crystal has 6 neighbours at a mean 2.12 Å.", "nearest_atoms_Å": ["Sc -0.71 -0.71 0.71", "Zn 0.71 0.71 -0.71", "O 0.57 -1.75 1.87", "O -1.75 -1.87 -0.57", "O -1.87 0.57 1.75", "O 0.90 -1.31 -0.80", "O -1.31 0.80 -0.90", "O 0.80 0.90 1.31", "Sc 2.09 -0.29 -2.50", "Sc -0.29 2.50 -2.09", "Sc 2.50 2.09 0.29"]}, "Bader_charges_and_volumes_in_r²SCAN": "Zn +0.36 e and 12.4 Å³; Sc +2.03 e and 8.6 Å³; the perfect host's O -1.40 e and 14.1 Å³; the perfect host's Sc +2.10 e and 8.6 Å³", "elastic_dipole_eV": {"r²SCAN": [15.5, 15.5, 15.5, -2.4, -2.4, 2.4], "HSE06": [16.1, 16.1, 16.1, -2.7, -2.7, 2.7], "PBEsol": [14.9, 14.9, 14.9, -2.2, -2.2, 2.2]}, "relaxation_volume_Å3": {"r²SCAN": 13.6, "HSE06": 14.2, "PBEsol": 13.4}}, "saddle": {"charge": 0, "net_spin_μB": 0, "structure_in_r²SCAN": {"point_group_within_0.1_Å": "2", "in_words": "One Zn lies between the sites, with 2 O at 1.87 Å and 6 Sc at 2.51 to 2.70 Å.", "nearest_atoms_Å": ["Zn 0.00 0.00 0.00", "O -1.15 1.09 0.99", "O -1.15 -1.09 -0.99", "Sc 2.51 0.00 0.00", "Sc 0.48 -2.56 0.00", "Sc 0.48 2.56 0.00", "Sc 0.46 -0.34 -2.56", "Sc 0.46 0.34 2.55", "Sc -2.70 0.00 0.00"]}, "Bader_charges_and_volumes_in_r²SCAN": "Zn +0.32 e and 12.4 Å³", "elastic_dipole_eV": {"r²SCAN": [23.7, 15.8, 17.3, 1.0, 0.0, 0.0], "HSE06": [24.8, 16.4, 17.9, 1.0, 0.0, 0.0], "PBEsol": [22.5, 15.3, 16.6, 1.1, 0.0, 0.0]}, "relaxation_volume_Å3": {"r²SCAN": 16.6, "HSE06": 17.3, "PBEsol": 16.2}}, "hop": {"largest_moves_between_its_ends": "Zn by (0.0, 1.6, -1.9) Å", "barrier_eV": {"r²SCAN": 0.83, "HSE06": 0.85, "PBEsol": 0.72}, "migration_dipole_eV": {"r²SCAN": [8.2, 0.3, 1.8, 1.0, 0.0, 0.0], "HSE06": [8.7, 0.3, 1.8, 1.0, 0.0, 0.0], "PBEsol": [7.6, 0.3, 1.7, 1.1, 0.0, 0.0]}, "migration_volume_Å3": {"r²SCAN": 3.0, "HSE06": 3.1, "PBEsol": 2.8}, "slopes_of_the_barrier": {"meV_per_%_of_biaxial_strain": {"(0 0 1)": {"r²SCAN": -69, "HSE06": -74, "PBEsol": -64}, "(0 1 0)": {"r²SCAN": -98, "HSE06": -102, "PBEsol": -90}, "(1 0 0)": {"r²SCAN": 54, "HSE06": 56, "PBEsol": 50}}, "meV_per_%_of_strain_under_uniaxial_stress": {"[1 1 0], [1 -1 0]": {"r²SCAN": -26, "HSE06": -28, "PBEsol": -24}, "[1 0 -1], [1 0 1]": {"r²SCAN": -37, "HSE06": -39, "PBEsol": -34}, "[0 1 -1]": {"r²SCAN": 33, "HSE06": 33, "PBEsol": 33}, "[0 1 1]": {"r²SCAN": 8, "HSE06": 9, "PBEsol": 5}}}, "classical_rates_with_an_assumed_prefactor_of_1e13_per_s": {"at_400_°C": {"log10_of_hops_per_s": {"r²SCAN": 6.8, "HSE06": 6.6, "PBEsol": 7.6}, "factor_at_1_GPa_of_pressure": {"r²SCAN": 0.72, "HSE06": 0.71, "PBEsol": 0.74}, "range_of_the_methods_in_decades": 1.0}}}, "agreement_of_the_methods": "Each of the defect's volumes and slopes has 3 methods. Of the 10 that aren't close to zero, they agree on every sign, and their range is a median 11% of the largest size.", "series_in_r²SCAN": {"hydrostatic_pressure": {"volume_change_%": [-1.5, 0.0, 1.5], "pressure_GPa": [2.83, 0.0, -2.64], "lowest_form": {"change_in_formation_energy_meV": [234, 0, -231], "mean_distance_from_Zn_to_its_3_nearest_O_Å": [2.021, 2.033, 2.045]}, "saddle": {"change_in_formation_energy_meV": [287, 0, -281], "mean_distance_from_Zn_to_its_2_nearest_O_Å": [1.859, 1.866, 1.873]}, "barrier_eV": [0.879, 0.826, 0.776]}, "biaxial_strain_on_(0 0 1)_unless_another_is_named": {"strain_%": [-2.0, -1.0, 0.0, 1.0, 2.0], "stress_GPa": [-6.42, -3.11, 0.0, 2.92, 5.64], "volume_change_per_unit_strain": 1.1, "lowest_form": {"change_in_formation_energy_meV": [351, 173, 0, -168, -332], "mean_distance_from_Zn_to_its_3_nearest_O_Å": [2.015, 2.025, 2.033, 2.042, 2.051]}, "saddle": {"plane": ["(1 0 0)", "(1 0 0)", null, "(0 1 0)", "(0 1 0)"], "change_in_formation_energy_meV": [232, 116, 0, -276, -580], "mean_distance_from_Zn_to_its_2_nearest_O_Å": [1.851, 1.859, 1.866, 1.871, 1.88]}, "barrier_eV": [0.707, 0.77, 0.826, 0.718, 0.577]}, "uniaxial_stress_along_[1 1 0]_unless_another_is_named": {"strain_%": [-1.0, 0.0, 1.0], "stress_GPa": [-2.34, 0.0, 2.25], "volume_change_per_unit_strain": 0.42, "lowest_form": {"direction": ["[1 -1 0]", null, "[1 1 0]"], "change_in_formation_energy_meV": [32, 0, -95], "mean_distance_from_Zn_to_its_3_nearest_O_Å": [2.026, 2.033, 2.033]}, "saddle": {"direction": ["[0 1 -1]", null, "[1 0 -1]"], "change_in_formation_energy_meV": [30, 0, -103], "mean_distance_from_Zn_to_its_2_nearest_O_Å": [1.866, 1.866, 1.868]}, "barrier_eV": [0.824, 0.826, 0.819]}}, "run_times": ["r²SCAN relaxation and search for lower states of the perfect supercell, in the DFT code (160 atoms): 311 s on 8 vCPUs (AMD EPYC).", "r²SCAN relaxation and search for lower states, in the DFT code (161 atoms): 492 s on 8 vCPUs (AMD EPYC 9755).", "r²SCAN relaxations and searches for lower states under strain of the perfect supercell, in the DFT code, 8 runs (160 atoms): 413 to 1,122 s each on 8 vCPUs (AMD EPYC).", "r²SCAN relaxations and searches for lower states under strain, in the DFT code (161 atoms): 3,062 s on 8 vCPUs (AMD EPYC 9755).", "r²SCAN saddle search and search for lower states, in the DFT code (161 atoms): 2,452 s on 8 vCPUs (AMD EPYC 9755).", "r²SCAN saddle searches and searches for lower states under strain, in the DFT code (161 atoms): 5,745 s on 8 vCPUs (AMD EPYC 9755).", "HSE06 relaxation and search for lower states of the perfect supercell, in the DFT code (160 atoms): 33 s on one H200.", "HSE06 relaxation and search for lower states, in the DFT code (161 atoms): 37 s on one H100.", "HSE06 saddle search and search for lower states, in the DFT code (161 atoms): 43 s on one H100.", "PBEsol relaxation and search for lower states of the perfect supercell, in the DFT code (160 atoms): 114 s on 8 vCPUs (AMD EPYC).", "PBEsol relaxation and search for lower states, in the DFT code (161 atoms): 175 s on 8 vCPUs (AMD EPYC 9755).", "PBEsol saddle search and search for lower states, in the DFT code (161 atoms): 167 s on 8 vCPUs (AMD EPYC 9755)."]}